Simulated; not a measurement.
{"step": "Al(CH3CH(CH2)CH3)Cl2* → AlCl2* + CH3CH(CH2)CH3*", "abbreviations": {"CH3CH(CH2)CH3": "isobutyl, C4H9"}, "face": "D0₂₃-ZrAl₃(110)", "about": "Part of a network of reactions for the thermal atomic layer deposition of ZrAl3 on itself. The slab was cut from the crystal at rev-vdW-DF2's lattice (a = 4.007, c = 17.296 Å), and is 8.6 Å thick, with its lowest 57% of atoms held and Al outermost. In rev-vdW-DF2 it had the lowest surface energy of 26 endings of 5 low-index faces that aren't polar, each in its smallest cell, at chemical potentials midway between those of the film's equilibria with its two neighbouring solids. In rev-vdW-DF2's tests of this slab with Cl, CO and an adatom, a finer k-mesh than the energies' moved an energy of adsorption by up to 0.03 eV (1.9%), a wider cell (where the site was the same) by 0.01 eV (0.7%), and more held layers by 0.05 eV (3.6%), where the percentages are of those energies' mean size. The film is taken to be this form of the crystal, though it may grow in another, or be amorphous.", "method": "Plane-wave PAW DFT in our DFT code. rev-vdW-DF2 made the structures and vibrations, from starts that learned potentials proposed, and r²SCAN+rVV10, optB88-vdW and RPBE are single points on those structures. optB88-vdW is close kin to rev-vdW-DF2, so their agreement shows little, and RPBE has no dispersion, so it binds large fragments too weakly. A star marks what is adsorbed. Each fragment is alone in its cell on a clean face, where a film that grows is crowded and rough. Energies are electronic, with no zero-point energy unless they say so. The slab is Al66Zr18, with its lowest 48 atoms held, in a cell of 1.47 nm² by 27.5 Å, with a dipole correction. Its k-mesh is 2×2 shifted for structures and 3×3 shifted for energies, which are extrapolated from a Gaussian smearing of 0.2 eV. Each energy had a search for lower electronic states. rev-vdW-DF2's also tested for a magnet, and the other methods have spin only where it found one. Wavenumbers are with the slab held still, so by the reduced mass the stretch of a bond to one of its atoms is too low, by up to about half where that atom is much the lighter. Reactants and products are each at their lowest found, and apart, from runs that aren't among those timed here. Free molecules and solids were relaxed in rev-vdW-DF2 too, in cells and meshes of their own, and each method has one cutoff for them and the slab. Atoms count as bonded within 1.22 times the sum of their covalent radii plus 0.1 Å, and hollows of different stacking aren't told apart.", "search": "The learned potential PET-MAD began 18 scans and 40 guesses with the bonds half made, and refined the lowest, which it also tried at 24 other places. Another learned potential climbed from 32 copies of the lowest tops. DFT tried 3 of the lowest paths, and a lower one may exist. Moves between sites and conformers are taken to be faster than the step. One calculator jumped between all these structures, which is the likely cause of any warning on its trajectory's energy.", "known_errors": ["Against 15 barriers of small molecules on Ru, Rh, Ir and NiAl, derived from measurements (three are those of functionals that match molecular beams, one of them RPBE), the mean absolute error was 0.41 eV (46% of the mean size) in rev-vdW-DF2, 0.50 (55%) in r²SCAN+rVV10, 0.35 (39%) in optB88-vdW and 0.16 (18%) in RPBE. On average rev-vdW-DF2 put the 7 from the gas 0.56 eV (77%) too low, the 5 splittings on the surface 0.29 eV (31%) too low and the 3 recombinations 0.28 eV (22%) too high. In rev-vdW-DF2, 29 differences between them of over 0.2 eV (0.87 on average) were 58% off, and 86% had the right sign. So rev-vdW-DF2 missed our pass mark (0.2 eV and 25%, with differences under 50% off and 85% right in sign). RPBE met it. Trends between faces are barely tested. No measured case had a halogen, a precursor or a large ligand, or was on Mo or a silicide.", "In all 26 whole reactions that were checked against tabulated enthalpies (of metal halides, carbonyls and RuO₄), all four methods put the way from the gaseous precursor to the film too far uphill, by a mean 1.6 to 1.9 eV a molecule (47% to 57% of the mean size). Their spread doesn't show this error, and how it's shared among the steps is unknown.", "A random 162 steps were searched again on PET-MAD alone, about three times as hard and from another seed. In rev-vdW-DF2 its top was over 0.1 eV lower (about 14% of a typical barrier) in 24, and that much higher in 11. Only 10 of the lower ones were converged saddles that lead to the products, and those were at most 0.5 eV lower.", "As a test of the program alone, VASP made r²SCAN+rVV10 single points on the same structures for 1099 steps of smaller fragments without spin. Its barriers differed from our DFT code's by a mean 0.004 eV (0.6% of their mean size), and by at most 0.03."], "outcome": "The top is a saddle that was converged on DFT's forces, with a negative curvature along its mode. DFT relaxations from its two sides gave the structures before and after it. Those could stop at 0.05 eV/Å, so either may be a shelf and no true minimum.", "top_above_the_reactants_eV": {"rev-vdW-DF2": 0.46, "r²SCAN+rVV10": 0.43, "optB88-vdW": 0.49, "RPBE": 0.48, "range": "0.06 eV, 13% of their mean size (0.06 eV without RPBE)"}, "top_above_the_free_molecule_eV": {"rev-vdW-DF2": -1.64, "r²SCAN+rVV10": -1.76, "optB88-vdW": -1.63, "RPBE": -0.46, "range": "1.30 eV, 95% of their mean size (0.13 eV without RPBE)", "signs": "agree"}, "reaction_energy_eV": {"rev-vdW-DF2": 0.32, "r²SCAN+rVV10": 0.37, "optB88-vdW": 0.34, "RPBE": 0.13, "range": "0.24 eV, 83% of their mean size (0.05 eV without RPBE)", "signs": "agree"}, "rates": {"about": "By transition-state theory, at kT/h over the highest in free energy of the top and the two sides, with no tunnelling, diffusion or count of equivalent paths. Where two fragments meet, a constant is per site, and is to be multiplied by both coverages. The adsorbate's atoms vibrate harmonically on a rigid slab, with imaginary modes and those under 50 cm⁻¹ raised to that, which understates the entropy of what is loosely bound.", "°C": [200, 300, 400], "forward": {"rev-vdW-DF2_zero_point_change_to_the_top_eV": -0.03, "rev-vdW-DF2_prefactor_over_the_top_at_300_°C_per_s": "2.2e+12", "log10_rate_constant_per_s": {"rev-vdW-DF2": [7.8, 8.6, 9.1], "r²SCAN+rVV10": [8.1, 8.8, 9.4], "optB88-vdW": [7.4, 8.3, 8.9], "RPBE": [7.5, 8.4, 9.0], "range": [0.7, 0.5, 0.5], "range_without_RPBE": [0.7, 0.5, 0.5]}}, "backward": {"rev-vdW-DF2_zero_point_change_to_the_top_eV": 0.0, "rev-vdW-DF2_prefactor_over_the_top_at_300_°C_per_s": "3.7e+11", "log10_rate_constant_per_s": {"rev-vdW-DF2": [10.1, 10.4, 10.6], "r²SCAN+rVV10": [11.0, 11.1, 11.2], "optB88-vdW": [10.0, 10.3, 10.5], "RPBE": [7.9, 8.5, 9.0], "range": [3.1, 2.6, 2.2], "range_without_RPBE": [1.0, 0.8, 0.7]}}, "from_the_gas": {"about": "Of an ideal gas that is trapped at every collision, and then either leaves or takes this step, on 15 sites a nm².", "collisions_per_site_and_s_at_10_Pa": [6500.0, 5900.0, 5400.0], "log10_chance_per_collision": {"rev-vdW-DF2": [0.0, 0.0, 0.0], "r²SCAN+rVV10": [0.0, 0.0, 0.0], "optB88-vdW": [0.0, 0.0, 0.0], "RPBE": [-1.2, -1.9, -2.4], "range": [1.2, 1.9, 2.4], "range_without_RPBE": [0.0, 0.0, 0.0]}}}, "in_rev-vdW-DF2": {"apart": {"Al(CH3CH(CH2)CH3)Cl2*": "Al to 3 Al and 1 Zr; Cl to 1 Al (×2)", "AlCl2*": "Al to 4 Al and 1 Zr; Cl to 1 Al", "CH3CH(CH2)CH3*": "C to 1 Al"}, "along_the_path": {"before": {"eV_against_the_top_on_the_structures_mesh": -0.03, "parting_Al1–C2_Å": 2.03, "bonded": "Al to 3 Al and 1 Zr; Cl to 1 Al (×2)"}, "top": {"eV_against_the_top_on_the_structures_mesh": 0.0, "parting_Al1–C2_Å": 2.11, "bonded": "Al to 3 Al and 1 Zr; Cl to 1 Al (×2)"}, "after": {"eV_against_the_top_on_the_structures_mesh": -0.15, "parting_Al1–C2_Å": 3.43, "bonded": "Al to 4 Al and 1 Zr; C to 1 Al; Cl to 1 Al"}}, "at_the_top": {"bonds_to_the_slab_Å": {"Al1–Al(s)": [2.61, 2.96, 3.05], "Al1–Zr(s)": [2.91], "Cl15–Al(s)": [2.64], "Cl16–Al(s)": [2.46]}, "own_bonds_Å": {"Al1–C2": 2.11, "C2–C5": 1.54, "C5–C7": 1.53, "C5–C11": 1.52, "Al1–Cl15": 2.25, "Al1–Cl16": 2.35}, "bader_charge_e": -1.19, "bader_charges_e": {"Al1": 1.32, "C2": -0.74, "C5": 0.08, "C7": 0.03, "C11": 0.02, "Cl15": -0.86, "Cl16": -0.87}, "work_function_eV": {"clean": 4.21, "with_it": 4.17}, "d_band_centre_of_the_bonded_atoms_when_clean_eV": 1.24, "largest_move_of_a_slab_atom_Å": 0.12, "wavenumbers_cm-1": "19i 45 53 62 85 101 105 118 129 159 182 210 238 267 280 307 368 399 402 538 548 803 886 932 947 976 1060 1144 1166 1175 1242 1266 1347 1358 1371 1423 1432 1444 1448 2637 2848 2891 2924 2929 2993 2995 3000 3003", "structure_Å": "Al1 0.00 0.00 1.38; C2 -0.15 1.80 2.48; H3 -0.27 1.14 3.37; H4 -1.15 2.28 2.44; C5 0.90 2.85 2.85; H6 1.01 3.56 1.98; C7 0.43 3.72 4.01; H8 -0.54 4.19 3.79; H9 1.15 4.52 4.23; H10 0.31 3.11 4.92; C11 2.29 2.27 3.11; H12 2.68 1.74 2.24; H13 3.00 3.08 3.36; H14 2.26 1.57 3.96; Cl15 1.73 -1.08 2.35; Cl16 -2.01 -0.74 2.34; Zr(s) -0.20 -0.43 -1.49; Al(s) -0.70 2.09 -0.01; Al(s) -2.65 -0.03 0.07; Al(s) 2.40 -1.00 -0.21"}}, "notes": ["No barrier was sought between the gas and its adsorbed state."], "run_times": ["a search for a fragment's poses with the learned potential PET-MAD (100 atoms): 778 s on 16 vCPUs (AMD EPYC).", "a search for a step's saddles with the learned potential PET-MAD (100 atoms): 1,647 s on 16 vCPUs (Intel Xeon).", "rev-vdW-DF2 search for a saddle and its ends in our DFT code, with the learned potential PET-MAD choosing the steps (100 atoms): 783 s on 16 vCPUs (AMD EPYC).", "rev-vdW-DF2 relaxation of a slab in our DFT code (84 atoms): 34 s on 16 vCPUs (Intel Xeon).", "rev-vdW-DF2 single point on a slab in our DFT code, with a search for lower electronic states, 3 runs (84 to 100 atoms): 20 to 557 s each on 16 vCPUs (AMD EPYC, Intel Xeon).", "r²SCAN+rVV10 single point on a slab in our DFT code, with a search for lower electronic states, 2 runs (84 to 100 atoms): 112 to 137 s each on 16 vCPUs (AMD EPYC).", "optB88-vdW single point on a slab in our DFT code, with a search for lower electronic states, 2 runs (84 to 100 atoms): 71 to 107 s each on 16 vCPUs (AMD EPYC, Intel Xeon).", "RPBE single point on a slab in our DFT code, with a search for lower electronic states, 2 runs (84 to 100 atoms): 30 to 173 s each on 16 vCPUs (AMD EPYC, Intel Xeon).", "searches for saddles and their ends with a learned potential, and not DFT (100 atoms): 20 s on one shared H100.", "rev-vdW-DF2 force constants of an adsorbate by finite differences in our DFT code, 3 runs (100 atoms): 388 to 621 s each on 16 vCPUs (AMD EPYC)."]}